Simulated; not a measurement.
{"formula": "CdBr2", "space_group": "R-3m", "property": "band gap under pressure", "method": {"name": "r²SCAN+rVV10, from cells of slightly less and more volume with the shape and atoms relaxed, at 0 K", "program": "dft", "known_error": "In our tests of r²SCAN on nine mostly stiff crystals without moments, the gap's dE/d ln V was on average 1.0 eV from the measured one and its dE/dP 7 meV per GPa, though a soft crystal's error per GPa can be many times that."}, "notes": ["Its molecules, chains or layers are only weakly bound to one another, so the modulus, and any slope per GPa, is rough.", "The remaining notes are on the crystal's structure and ground state.", "The gap of a halide in r²SCAN+rVV10 is typically 25 to 35% too narrow, by our tests."], "caution": "Some of these results are doubtful; see the notes after them.", "values": {"gap_slope_with_pressure_meV_per_GPa": -42.6, "gap_slope_with_log_volume_eV": 0.83, "least_direct_gap_slope_with_log_volume_eV": null, "hydrostatic_bulk_modulus_GPa": 19.5}, "structure": {"cell": {"a": 3.981, "c": 18.869}, "sites": [["Cd", "3a", 0, 0, 0], ["Br", "6c", 0, 0, 0.2503]], "relaxed_in": "r²SCAN+rVV10", "starting_structure": "a calculated one from the Materials Project"}, "ground_state": {"method": "r²SCAN+rVV10", "program": "dft", "energy_above_hull_meV_per_atom": 0, "band_gap_eV": 3.39, "magnetic_order": "none"}, "notes_on_the_results": {"notes": ["With 2% less and more volume (steps of 0.02 in ln V), and the shape and atoms relaxed, the pressure changes by +0.43 and −0.35 GPa, which is a bulk modulus of 19.5 GPa. Each 1% of volume changes a by 0.17% and c by 0.67%.", "The r²SCAN+rVV10 gap changes by −17 meV when squeezed and by +17 meV when stretched, so dE/d ln V is 0.83 eV and dE/dP is −42.6 meV per GPa.", "The least direct gap changes by 0 meV when squeezed and by −21 meV when stretched. Those make no single slope. The squeezed side alone gives a dE/d ln V of 0.02 eV and the stretched side −1.03, and neither counts as a result.", "A slope of under 1 eV in the volume is within the method's error, so even its sign is unsure."]}, "run_times": {"this_property": ["r²SCAN+rVV10 relaxation in a fixed cell, 5 runs (3 atoms, 500 k-points): from 8 s (1 step) to 12 s (3 steps) on 4 vCPUs (AMD EPYC), summing to 51 s.", "r²SCAN+rVV10 single point with band energies, 3 runs (3 atoms, 108 k-points, bands at 48 k-points): 5 to 6 s each on 4 vCPUs (AMD EPYC), summing to 16 s.", "Together these used 4.5 vCPU-minutes."]}}